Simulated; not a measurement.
{"step": "Hf(N(CH3)2)2(NH)* → Hf(N(CH3)2)2* + NH*", "face": "HfN(100)", "about": "Part of a network of reactions for the thermal atomic layer deposition of HfN on itself. The slab was cut from the crystal at rev-vdW-DF2's lattice (a = 4.529 Å), and is 6.9 Å thick, with its lowest 50% of atoms held and Hf and N outermost. In rev-vdW-DF2 it had the lowest surface energy of 6 endings with the film's own formula, of 6 low-index faces that aren't polar, each in its smallest cell. In rev-vdW-DF2's tests of this slab with Cl, CO and an adatom, a finer k-mesh than the energies' moved an energy of adsorption by up to 0.02 eV (1.1%), a wider cell (where the site was the same) by 0.01 eV (0.6%), and more held layers by 0.07 eV (3.0%), where the percentages are of those energies' mean size. Its low work function can bring the program's warning of density in the vacuum, but 7.5 Å more vacuum moved the energies of NH₃, NH₂ and Br by at most 0.001 eV (0.1% of their binding). Vibrations are taken on a rigid slab, so by the reduced mass the stretch of a bond to one of its N, other than H's, can be a quarter or more too low.", "method": "Plane-wave PAW DFT in our DFT code. rev-vdW-DF2 made the structures and vibrations, from starts that learned potentials proposed, and r²SCAN+rVV10, optB88-vdW and RPBE are single points on those structures. optB88-vdW is close kin to rev-vdW-DF2, so their agreement shows little, and RPBE has no dispersion, so it binds large fragments too weakly. A star marks what is adsorbed. Each fragment is alone in its cell on a clean face, where a film that grows is crowded and rough. Energies are electronic, with no zero-point energy unless they say so. The slab is Hf40N40, with its lowest 40 atoms held, in a cell of 1.03 nm² by 25 Å, with a dipole correction. Its k-mesh is 2×2 shifted for structures and 3×3 for energies, which are extrapolated from a Gaussian smearing of 0.2 eV. Each energy had a search for lower electronic states. rev-vdW-DF2's also tested for a magnet, and the other methods have spin only where it found one. Wavenumbers are with the slab held still, so by the reduced mass the stretch of a bond to one of its atoms is too low, by up to about half where that atom is much the lighter. Reactants and products are each at their lowest found, and apart, from runs that aren't among those timed here. Atoms count as bonded within 1.22 times the sum of their covalent radii plus 0.1 Å, and hollows of different stacking aren't told apart.", "search": "The learned potential PET-MAD began 18 scans and 40 guesses with the bonds half made, and refined the lowest, which it also tried at 24 other places. Another learned potential climbed from 32 copies of the lowest tops. DFT tried 2 of the lowest paths, and a lower one may exist. Moves between sites and conformers are taken to be faster than the step. One calculator jumped between all these structures, which is the likely cause of any warning on its trajectory's energy.", "known_errors": ["Against 15 barriers of small molecules on Ru, Rh, Ir and NiAl, derived from measurements (three are those of functionals that match molecular beams, one of them RPBE), the mean absolute error was 0.41 eV (46% of the mean size) in rev-vdW-DF2, 0.50 (55%) in r²SCAN+rVV10, 0.35 (39%) in optB88-vdW and 0.16 (18%) in RPBE. On average rev-vdW-DF2 put the 7 from the gas 0.56 eV (77%) too low, the 5 splittings on the surface 0.29 eV (31%) too low and the 3 recombinations 0.28 eV (22%) too high. In rev-vdW-DF2, 29 differences between them of over 0.2 eV (0.87 on average) were 58% off, and 86% had the right sign. So rev-vdW-DF2 missed our pass mark (0.2 eV and 25%, with differences under 50% off and 85% right in sign). RPBE met it. Trends between faces are barely tested. No measured case had a halogen, a precursor or a large ligand, or was on Mo or a silicide.", "In all 26 whole reactions that were checked against tabulated enthalpies (of metal halides, carbonyls and RuO₄), all four methods put the way from the gaseous precursor to the film too far uphill, by a mean 1.6 to 1.9 eV a molecule (47% to 57% of the mean size). Their spread doesn't show this error, and how it's shared among the steps is unknown.", "A random 162 steps were searched again on PET-MAD alone, about three times as hard and from another seed. In rev-vdW-DF2 its top was over 0.1 eV lower (about 14% of a typical barrier) in 24, and that much higher in 11. Only 10 of the lower ones were converged saddles that lead to the products, and those were at most 0.5 eV lower.", "As a test of the program alone, VASP made r²SCAN+rVV10 single points on the same structures for 1099 steps of smaller fragments without spin. Its barriers differed from our DFT code's by a mean 0.004 eV (0.6% of their mean size), and by at most 0.03."], "outcome": "The top is a saddle that was converged on DFT's forces, with a negative curvature along its mode. DFT relaxations from its two sides gave the structures before and after it. Those could stop at 0.05 eV/Å, so either may be a shelf and no true minimum.", "top_above_the_reactants_eV": {"rev-vdW-DF2": 2.02, "r²SCAN+rVV10": 2.14, "optB88-vdW": 1.95, "RPBE": 2.0, "range": "0.19 eV, 9% of their mean size (0.19 eV without RPBE)"}, "reaction_energy_eV": {"rev-vdW-DF2": 1.54, "r²SCAN+rVV10": 1.56, "optB88-vdW": 1.44, "RPBE": 1.26, "range": "0.30 eV, 21% of their mean size (0.12 eV without RPBE)", "signs": "agree"}, "rates": {"about": "By transition-state theory, at kT/h over the highest in free energy of the top and the two sides, with no tunnelling, diffusion or count of equivalent paths. Where two fragments meet, a constant is per site, and is to be multiplied by both coverages. The adsorbate's atoms vibrate harmonically on a rigid slab, with imaginary modes and those under 50 cm⁻¹ raised to that, which understates the entropy of what is loosely bound.", "°C": [200, 300, 400], "forward": {"rev-vdW-DF2_zero_point_change_to_the_top_eV": -0.03, "rev-vdW-DF2_prefactor_over_the_top_at_300_°C_per_s": "1.1e+13", "log10_rate_constant_per_s": {"rev-vdW-DF2": [-8.2, -4.5, -1.8], "r²SCAN+rVV10": [-9.5, -5.5, -2.7], "optB88-vdW": [-7.4, -3.8, -1.3], "RPBE": [-8.0, -4.3, -1.7], "range": [2.1, 1.7, 1.4], "range_without_RPBE": [2.1, 1.7, 1.4]}}, "backward": {"rev-vdW-DF2_zero_point_change_to_the_top_eV": -0.02, "rev-vdW-DF2_prefactor_over_the_top_at_300_°C_per_s": "1.8e+12", "log10_rate_constant_per_s": {"rev-vdW-DF2": [7.3, 8.2, 8.8], "r²SCAN+rVV10": [6.2, 7.3, 8.0], "optB88-vdW": [7.0, 7.9, 8.6], "RPBE": [4.5, 5.9, 6.8], "range": [2.8, 2.3, 2.0], "range_without_RPBE": [1.1, 0.9, 0.8]}}}, "in_rev-vdW-DF2": {"apart": {"Hf(N(CH3)2)2(NH)*": "Hf to 4 Hf and 1 N; N to 1 Hf (×3)", "Hf(N(CH3)2)2*": "Hf to 4 Hf and 1 N; N to 1 Hf (×2)", "NH*": "N to 1 Hf"}, "along_the_path": {"before": {"eV_against_the_top_on_the_structures_mesh": -1.98, "parting_Hf1–N20_Å": 1.99, "bonded": "Hf to 4 Hf and 1 N; N to 1 Hf (×3)"}, "top": {"eV_against_the_top_on_the_structures_mesh": 0.0, "parting_Hf1–N20_Å": 3.4, "bonded": "Hf to 4 Hf and 1 N; N to 1 Hf (×2); N to 2 Hf"}, "after": {"eV_against_the_top_on_the_structures_mesh": -0.35, "parting_Hf1–N20_Å": 3.88, "bonded": "Hf to 4 Hf and 1 N; N to 1 Hf (×2); N to 2 Hf"}}, "at_the_top": {"bonds_to_the_slab_Å": {"Hf1–N(s)": [2.06], "Hf1–Hf(s)": [3.0, 3.1, 3.11, 3.18], "N6–Hf(s)": [2.37], "N15–Hf(s)": [2.37], "N20–Hf(s)": [1.98, 2.72]}, "own_bonds_Å": {"Hf1–N6": 2.23, "C2–N6": 1.47, "N6–C7": 1.47, "Hf1–N15": 2.24, "C11–N15": 1.48, "N15–C16": 1.47}, "bader_charge_e": -1.23, "bader_charges_e": {"Hf1": 1.28, "C2": 0.29, "N6": -1.23, "C7": 0.3, "C11": 0.26, "N15": -1.23, "C16": 0.3, "N20": -1.37}, "work_function_eV": {"clean": 2.87, "with_it": 2.81}, "d_band_centre_of_the_bonded_atoms_when_clean_eV": 1.44, "largest_move_of_a_slab_atom_Å": 0.37, "wavenumbers_cm-1": "214i 68 76 90 111 123 136 145 155 162 221 232 237 241 258 259 273 287 291 325 363 376 474 483 577 618 884 895 1022 1025 1063 1065 1090 1094 1113 1116 1201 1207 1362 1368 1390 1394 1410 1411 1427 1432 1438 1442 1450 1454 2742 2795 2806 2825 2872 2883 2884 2887 2943 2988 2992 2995 3412", "structure_Å": "Hf1 0.00 0.00 2.07; C2 -3.05 0.44 2.96; H3 -3.99 0.97 2.72; H4 -3.10 -0.59 2.58; H5 -2.98 0.39 4.07; N6 -1.89 1.14 2.38; C7 -1.80 2.47 3.00; H8 -0.90 3.00 2.65; H9 -1.76 2.40 4.10; H10 -2.69 3.09 2.75; C11 3.19 -0.24 2.91; H12 3.15 -0.24 4.01; H13 3.21 0.80 2.56; H14 4.13 -0.77 2.63; N15 2.02 -0.94 2.34; C16 2.00 -2.30 2.88; H17 1.10 -2.84 2.55; H18 2.02 -2.30 3.99; H19 2.90 -2.88 2.56; N20 2.16 2.61 1.88; H21 2.23 3.18 2.73; Hf(s) 1.16 2.29 0.20; Hf(s) 2.11 -0.88 -0.03; Hf(s) -2.00 1.20 0.01; Hf(s) -1.01 -1.91 -0.02; N(s) 0.08 0.22 0.02; Hf(s) 4.04 3.19 0.00"}}, "run_times": ["a search for a fragment's poses with the learned potential PET-MAD (101 atoms): 556 s on 16 vCPUs (AMD EPYC).", "a search for a step's saddles with the learned potential PET-MAD (101 atoms): 970 s on 16 vCPUs (AMD EPYC).", "rev-vdW-DF2 search for a saddle and its ends in our DFT code, with the learned potential PET-MAD choosing the steps (101 atoms): 4,028 s on 16 vCPUs (Intel Xeon).", "rev-vdW-DF2 relaxation of a slab in our DFT code (80 atoms): 41 s on 16 vCPUs (AMD EPYC).", "rev-vdW-DF2 single point on a slab in our DFT code, with a search for lower electronic states, 3 runs (80 to 101 atoms): 50 to 927 s each on 16 vCPUs (AMD EPYC, Intel Xeon).", "r²SCAN+rVV10 single point on a slab in our DFT code, with a search for lower electronic states, 2 runs (80 to 101 atoms): 185 to 292 s each on 16 vCPUs (AMD EPYC).", "optB88-vdW single point on a slab in our DFT code, with a search for lower electronic states, 2 runs (80 to 101 atoms): 64 to 68 s each on 16 vCPUs (AMD EPYC).", "RPBE single point on a slab in our DFT code, with a search for lower electronic states, 2 runs (80 to 101 atoms): 60 to 125 s each on 16 vCPUs (AMD EPYC, Intel Xeon).", "searches for saddles and their ends with a learned potential, and not DFT (101 atoms): 28 s on one shared H100.", "rev-vdW-DF2 force constants of an adsorbate by finite differences in our DFT code, 4 runs (101 atoms): 805 to 926 s each on 16 vCPUs (AMD EPYC, Intel Xeon)."]}